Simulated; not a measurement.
{"material": "amorphous Sb₃₁Se₃₅Te₃₄", "nominal_atomic_percent": {"Sb": 31.0, "Se": 35.0, "Te": 34.0}, "how_its_cells_were_made": "A learned potential (a NEP) cooled 6 melts of about 100 atoms (starting temperature 1200 K) at 0.7 to 6.3 K/ps, under 0.3 GPa, and another, PET-MAD, annealed them. VASP, in r²SCAN+rVV10 without spin, then relaxed each glass's atoms and volume at 0 K. The melts were cooled under a load, which was chosen to bring six trial glasses near their measured densities. So fast a quench leaves more disorder than a real glass has, and the composition may really crystallise or unmix.", "cell": "Number 3 of 5. One cell's values scatter about the glass's.", "atoms_in_the_cell": {"Sb": 32, "Se": 36, "Te": 35}, "structure": {"method": "A learned potential's quench, last relaxed in r²SCAN+rVV10 by our DFT code.", "cubic_cell_side_angstrom": 14.979, "positions_angstrom": {"Sb": [[7.32, 10.2, 8.9], [11.99, 5.45, 4.89], [13.95, 0.96, 0.33], [0.75, 3.06, 8.69], [3.33, 3.22, 1.7], [9.16, 8.6, 12.55], [11.19, 11.99, 6.3], [5.89, 5.29, 12.75], [12.97, 12.67, 13.34], [5.52, 4.13, 8.78], [10.18, 12.05, 10.77], [4.73, 4.54, 4.94], [7.46, 4.02, 1.13], [11.97, 3.5, 8.28], [10.53, 2.73, 2.78], [6.84, 7.9, 5.85], [0.25, 9.81, 2.24], [3.77, 12.6, 8.39], [4.17, 0.91, 6.86], [7.65, 1.99, 5.46], [13.0, 7.12, 11.11], [1.06, 6.67, 6.88], [4.41, 0.45, 12.45], [2.77, 10.24, 5.25], [10.96, 13.48, 2.62], [11.27, 9.16, 3.49], [0.69, 10.87, 8.69], [2.23, 13.16, 0.57], [13.5, 14.73, 10.34], [4.74, 9.98, 2.3], [0.02, 2.8, 4.14], [7.85, 11.08, 4.06]], "Se": [[5.23, 1.52, 4.53], [14.5, 4.29, 6.71], [6.18, 1.59, 8.33], [5.77, 2.91, 14.53], [12.85, 12.12, 10.12], [6.84, 8.5, 3.29], [1.87, 4.51, 3.59], [14.52, 5.53, 12.63], [14.08, 8.21, 6.02], [13.31, 4.38, 2.86], [10.63, 9.5, 10.55], [2.0, 10.55, 0.44], [6.06, 10.32, 6.63], [6.29, 12.09, 2.11], [13.7, 13.34, 0.8], [8.31, 1.34, 2.9], [10.09, 9.62, 5.78], [0.45, 6.23, 9.39], [10.58, 3.31, 5.41], [4.68, 5.57, 1.87], [5.65, 7.26, 9.18], [12.26, 0.82, 3.04], [9.59, 10.65, 2.14], [12.63, 12.09, 4.07], [1.87, 8.32, 3.66], [4.47, 7.01, 5.99], [10.69, 6.13, 12.13], [0.63, 11.61, 5.46], [2.4, 9.13, 7.67], [13.62, 2.89, 10.24], [7.85, 4.51, 10.56], [3.37, 3.82, 7.06], [0.96, 1.2, 2.12], [8.82, 12.33, 8.53], [5.44, 13.51, 6.66], [7.26, 4.54, 5.67]], "Te": [[9.27, 13.69, 4.95], [4.41, 12.91, 13.76], [9.25, 12.94, 14.54], [7.15, 0.27, 11.65], [9.94, 6.62, 3.32], [11.03, 14.97, 8.55], [7.77, 11.3, 12.88], [10.89, 5.49, 14.66], [14.71, 7.54, 0.57], [7.99, 6.54, 14.91], [11.82, 0.18, 12.63], [5.3, 11.44, 10.4], [12.95, 3.76, 13.5], [0.41, 0.36, 7.62], [9.65, 2.79, 14.51], [8.24, 6.64, 9.18], [13.27, 9.46, 8.07], [13.6, 9.19, 13.65], [7.66, 0.32, 14.37], [3.82, 3.99, 11.05], [3.03, 14.85, 10.0], [2.45, 7.29, 10.84], [11.38, 6.22, 8.75], [3.82, 6.58, 14.62], [5.43, 9.07, 14.7], [1.83, 3.92, 14.46], [11.0, 9.36, 14.63], [1.13, 1.09, 13.31], [1.29, 9.8, 11.3], [0.87, 13.82, 3.9], [12.89, 0.56, 6.47], [0.53, 13.34, 12.22], [5.48, 8.02, 11.62], [9.69, 2.31, 9.5], [3.52, 13.29, 3.14]]}}, "density": {"method": "The volume that VASP's r²SCAN+rVV10 gave after the learned potential's quench.", "known_error": "It was about 4% under the measured density in 32 chalcogenide glasses and films.", "g_per_cm3": 5.54}, "thermal_conductivity": {"method": "Calculated by the harmonic theory of Allen and Feldman, in r²SCAN+rVV10 without spin, by our plane-wave PAW DFT code. That relaxed the cell's atoms again at its volume, to 0.003 eV/Å, and found its force constants by perturbation theory, at 300 eV and Γ. They were interpolated to 4×4×4 wavevectors, with the long-ranged forces of the Born charges. A mode's diffusivity sums its couplings to the others by the heat flux, and we gave that sum's delta function a Gaussian's standard deviation of 0.29 meV, which is four spacings of the lower half of the modes. The modes have Bose–Einstein statistics, and the structure is frozen at every temperature. Anharmonicity, the long free paths of sound waves, any electrons' heat and a film's interfaces are left out.", "known_error": "It usually reads low, and it failed its check on changes. For about 35 chalcogenide glasses and films at room temperature, it gave a median of about 0.75 of the measured value, and 0.6 to 1.15 for eight in ten. Most bulk selenides read about 0.7, as did Ge₂Sb₂Te₅, the best-measured film, while one laboratory's films and two Te-rich glasses mostly read high. It followed the changes among bulk Ge–Ga–Se glasses, but among like tellurides it did worse than assuming none. Other temperatures are unchecked, and many such glasses soften or crystallise below 600 K.", "at_300_k_w_per_m_k": 0.165, "along_x_y_and_z_at_300_k_w_per_m_k": [0.167, 0.167, 0.162], "by_temperature_w_per_m_k": {"100 K": 0.152, "150 K": 0.159, "200 K": 0.163, "250 K": 0.164, "300 K": 0.165, "400 K": 0.166, "500 K": 0.166, "600 K": 0.166}}, "notes_on_the_results": {"remarks": ["1 of the 6 melts showed Bragg peaks at first, and ended amorphous only when cooled again, faster.", "One melt gave no relaxation. The relaxation stalled."]}, "run_times": ["r²SCAN+rVV10 relaxation, perturbation theory with a field and Allen–Feldman sums in our DFT code (103 atoms): 3,465 s on 16 vCPUs (AMD EPYC)."]}